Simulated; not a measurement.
{"formula": "Ba2LaF8", "space_group": "I4/mmm", "property": "magnetocrystalline anisotropy and orbital moments", "method": {"name": "r²SCAN with spin–orbit coupling, by second variation with a local stand-in for r²SCAN's exchange–correlation kernel in the spins' response", "program": "dft", "known_error": "On 20 ferromagnetic metals in our tests, given their measured structures and orders, it had the measured easy direction for 15 and the anisotropy constant within a factor of two for 10, but another order can reverse its sign."}, "notes": ["These values belong to the calculated collinear order, which may well not be the real one, and another order would have others.", "The finest k-mesh has 1,080 points, with 186 empty bands and a smearing of 0.1 eV.", "An element's sites are numbered as they come in the structure.", "The remaining notes are on the crystal's structure and ground state.", "r²SCAN can give a metal moments that are too large, or that the real one lacks, and can choose the wrong order."], "caution": "The crystal's structure or ground state is in some doubt; see the notes after the results.", "values": {"anisotropy_constant_MJ_per_m3": null}, "structure": {"cell": {"a": 4.148, "c": 19.766}, "sites": [["Ba", "4e", 0, 0, 0.3337], ["La", "2a", 0, 0, 0], ["F", "4d", 0, 0.5, 0.25], ["F", "4e", 0, 0, 0.1555], ["F", "8g", 0, 0.5, 0.0654]], "relaxed_in": "r²SCAN", "starting_structure": "a calculated one from the Alexandria database"}, "ground_state": {"method": "r²SCAN", "program": "dft", "energy_above_hull_meV_per_atom": 54, "magnetic_order": "ferromagnetic"}, "notes_on_the_results": {"notes": ["None of the figures below is given as a value, since it is an oxide or a halide that comes out as a metal, which is often false and then spoils the anisotropy.", "Spin–orbit coupling is added to the collinear state by second variation. In r²SCAN the spin moments within atomic spheres are F1 0.16, F2 0.32 μB. The net spin moment gives μ₀M = 0.07 T.", "The easiest direction comes out as [0 1 −0.40]. Spins along a cost 0.0140 meV per magnetic atom more, and along [0 1 0.11], the hardest, 0.0354. The barrier between the first two is K = 0.0264 MJ/m³, to within about 0.0067 from the k-points and their smearing. The order has less symmetry than the crystal, and these directions are for one of its domains.", "Orbital moments within atomic spheres, in second variation, with the spins along [0 1 −0.40] and then along a, and positive where parallel to the atom's spin: F1 0.002 and 0.005; F2 0.001 and 0.012 μB.", "The remaining notes are on the crystal's structure and ground state.", "A distortion to a lower symmetry strains the crystal by up to 2.1% and shifts atoms by up to 0.09 Å, which is averaged out in the structure that is given.", "The ground state's Fermi level lies about 0.2 eV below a gap of about 6.1 eV, with 1 hole between them for every 11 atoms. The crystal's carriers and moments are those of holes in its anions' p bands. A functional without exact exchange spreads such holes too far, and so can a hybrid on the same symmetric structure. A real crystal would probably trap them, on single anions or in bonds between two, and not be a magnetic metal."]}, "run_times": {"this_property": ["r²SCAN single point with force-theorem magnetic anisotropy, 2 runs (22 atoms, 135 k-points, spin-polarised): 1.8 min and 6.0 min (1,080-point k-mesh for the non-self-consistent bands) on 16 vCPUs (AMD EPYC).", "pymatgen, Ewald sums of magnetic dipoles: 1 s on 4 vCPUs (AMD EPYC).", "Together these used 2.1 vCPU-hours."]}}